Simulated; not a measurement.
{"formula": "Cs3InBi2", "space_group": "Ibam", "property": "band gap", "method": {"name": "HSE06, without phonons or spin–orbit coupling, but for the values that name the coupling", "program": "dft", "known_error": "In our tests on 56 compounds of Tl, Pb or Bi, HSE06 without spin–orbit coupling missed the measured gap by 0.5 eV on average, and was usually too wide."}, "notes": ["HSE06's band edges were sought on its k-mesh, at points where the ground state's bands lie at or near their edges, and where its own levels pointed to a narrower gap. So a place that symmetry doesn't fix is usually taken from those bands, and is only rough.", "The change that spin–orbit coupling makes to the gap is from HSE06 made self-consistent with it.", "The gap with the coupling is the one to compare with measurement.", "In our tests on 16 gaps under 4 eV, HSE06 with the coupling was 0.2 eV narrower than measured on average, and it can be 1 eV narrower in an ionic crystal.", "Coordinates of k are in the reciprocal axes of the conventional cell.", "The remaining notes are on the crystal's structure and ground state.", "The ground state's two gaps alone don't show whether spin–orbit coupling has inverted the bands."], "caution": "Some of these results are doubtful; see the notes after them.", "values": {"band_gap_eV": 0.73, "gap_type": "indirect, but nearly direct", "valence_top_at": "near k = (0, 0.5, 0)", "conduction_bottom_at": "Γ", "least_direct_gap_eV": 0.75, "least_direct_gap_at": "Γ", "band_gap_with_spin_orbit_eV": 0.31, "gap_type_with_spin_orbit": "indirect", "least_direct_gap_with_spin_orbit_eV": 0.36}, "structure": {"cell": {"a": 9.006, "b": 16.504, "c": 7.787}, "sites": [["Cs", "4a", 0, 0, 0.25], ["Cs", "8j", 0.2205, 0.3311, 0], ["In", "4b", 0.5, 0, 0.25], ["Bi", "8j", 0.1806, 0.5977, 0]], "relaxed_in": "r²SCAN+rVV10", "starting_structure": "a calculated one from the Alexandria database"}, "ground_state": {"method": "r²SCAN+rVV10", "program": "dft", "energy_above_hull_meV_per_atom": 16, "band_gap_eV": 0.48, "band_gap_with_spin_orbit_eV": 0.21, "magnetic_order": "none"}, "notes_on_the_results": {"notes": ["At their nearest, the two edges' k-points lie 0.19 Å⁻¹ apart.", "In so narrow a gap the coupling may have inverted the bands, which this calculation doesn't check."]}, "run_times": {"this_property": ["HSE06 single point with band energies (12 atoms, 32 k-points, bands at 5 k-points): 30 s on 32 vCPUs (Intel Xeon).", "HSE06 single point with band energies, 2 runs (12 atoms): 23 s (9 k-points, bands at 6 k-points) and 32 s (16 k-points, bands at 5 k-points) on 16 vCPUs (Intel Xeon).", "HSE06+SOC single point with band energies, 4 runs (12 atoms, 16 k-points): from 2.0 min (bands at 2 k-points) to 3.1 min (bands at 4 k-points) on 32 vCPUs (Intel Xeon), summing to 10 min.", "Together these used 5.9 vCPU-hours."]}}